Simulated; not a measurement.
{"formula": "GaGeBr5", "space_group": "Cc", "property": "electric field gradients and quadrupole couplings", "method": {"name": "r²SCAN+rVV10", "program": "dft", "known_error": "In our tests on 74 crystals, 83 quadrupole couplings of various elements lay typically 10% from the measured ones, and within 25% four times in five, though small ones can be far off."}, "notes": ["The gradients are for atoms at rest. Vzz is the tensor's principal value of largest size. A coupling is the size of eQVzz/h, for the isotope's tabulated quadrupole moment Q (Stone, IAEA, INDC(NDS)-0833, 2021). A site's number counts its element's sites in the structure's order.", "The remaining notes are on the crystal's structure and ground state.", "The gap of a halide in r²SCAN+rVV10 is typically 25 to 35% too narrow, by our tests."], "caution": "Some of these results are doubtful; see the notes after them.", "structure": {"cell": {"a": 11.127, "b": 9.161, "c": 10.185, "beta": 116.86}, "sites": [["Ga", "4a", 0, 0.1883, 0], ["Ge", "4a", 0.256, 0.2055, 0.7312], ["Br", "4a", 0.0877, 0.2989, 0.5099], ["Br", "4a", 0.134, 0.3121, 0.9145], ["Br", "4a", 0.1456, 0.0603, 0.2191], ["Br", "4a", 0.3339, 0.4464, 0.3181], ["Br", "4a", 0.4212, 0.1178, 0.5965]], "relaxed_in": "r²SCAN+rVV10", "starting_structure": "a calculated one from the Alexandria database"}, "values": {"sites": {"Ga": {"Vzz_1e21_V_per_m2": -3.89, "asymmetry": 0.8, "isotope": "69Ga", "quadrupole_coupling_size_MHz": 16.1, "highest_NQR_line_MHz": 8.87}, "Ge": {"Vzz_1e21_V_per_m2": -18.9, "asymmetry": 0.04, "isotope": "73Ge", "quadrupole_coupling_size_MHz": 89.4, "highest_NQR_line_MHz": 14.9}, "Br1": {"Vzz_1e21_V_per_m2": 36.2, "asymmetry": 0.1, "Vzz_axis": "towards a neighbouring Ge", "isotope": "79Br", "quadrupole_coupling_size_MHz": 270, "highest_NQR_line_MHz": 135}, "Br2": {"Vzz_1e21_V_per_m2": 39.5, "asymmetry": 0.33, "Vzz_axis": "towards a neighbouring Ga", "isotope": "79Br", "quadrupole_coupling_size_MHz": 295, "highest_NQR_line_MHz": 150}, "Br3": {"Vzz_1e21_V_per_m2": 36.1, "asymmetry": 0.58, "Vzz_axis": "at 14° to its shortest bond (to Ga)", "isotope": "79Br", "quadrupole_coupling_size_MHz": 269, "highest_NQR_line_MHz": 142}, "Br4": {"Vzz_1e21_V_per_m2": 44.7, "asymmetry": 0.12, "Vzz_axis": "towards a neighbouring Ga", "isotope": "79Br", "quadrupole_coupling_size_MHz": 334, "highest_NQR_line_MHz": 167}, "Br5": {"Vzz_1e21_V_per_m2": 35.5, "asymmetry": 0.6, "Vzz_axis": "towards a neighbouring Ga", "isotope": "79Br", "quadrupole_coupling_size_MHz": 265, "highest_NQR_line_MHz": 140}}}, "ground_state": {"method": "r²SCAN+rVV10", "program": "dft", "energy_above_hull_meV_per_atom": 49, "magnetic_order": "none"}, "notes_on_the_results": {"notes": ["By Löwdin's projections, Br1's p orbital along the axis of Vzz holds 1.50 electrons, and the two across it 1.89 each on average; Br2's p orbital along the axis of Vzz holds 1.52 electrons, and the two across it 1.88 each on average; Br4's p orbital along the axis of Vzz holds 1.51 electrons, and the two across it 1.90 each on average. These counts move charge from anions to cations, so they compare only between sites with like neighbours, and to about 0.03 electron. In our tests such counts followed large changes of a gradient, but not always those of about 10%.", "Where the asymmetry is near 1, Vzz's sign and axis say little.", "The remaining notes are on the crystal's structure and ground state.", "The crystal's relaxation moved far from the starting structure."]}, "run_times": {"this_property": ["r²SCAN+rVV10 single point with electric field gradients (14 atoms, 98 k-points): 34 s on 16 vCPUs (Intel Xeon).", "r²SCAN+rVV10 single point (14 atoms, 98 k-points): 52 s on 16 vCPUs (Intel Xeon).", "Together these used 23 vCPU-minutes."]}}